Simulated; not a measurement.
{"formula": "Sc3Cu3Zn8", "space_group": "Immm", "property": "plasma frequency and Fermi velocity", "method": {"name": "r²SCAN", "program": "The DFT code and BoltzTraP2 26.3.1", "known_error": "In our tests on 28 metals, its plasma frequencies missed the measured ones by 13% in the median and were mostly too high, most of all in the magnets Fe and FeSn, at 1.7 and 2.6 times the measured."}, "notes": ["BoltzTraP2 interpolated the bands from 3278 irreducible k-points. The sums over the Fermi surface are at 300 K, without spin–orbit coupling. The plasma frequency is Drude's, unscreened. All electrons are taken to have one mean free path λ, which isn't calculated. Correlations that make electrons heavier are left out."], "values": {"plasma_frequency_eV": 4.15, "rms_fermi_velocity_1e5_m_per_s": 4.15, "resistivity_times_mean_free_path_1e-16_ohm_m2": 13.1, "lowest_plasma_frequency_eV": 3.87, "highest_plasma_frequency_eV": 4.63, "resistivity_times_mean_free_path_along_best_axis_1e-16_ohm_m2": 11.4, "resistivity_times_mean_free_path_along_worst_axis_1e-16_ohm_m2": 14.4}, "structure": {"cell": {"a": 4.221, "b": 8.51, "c": 12.019}, "sites": [["Sc", "2a", 0, 0, 0], ["Sc", "4i", 0, 0, 0.2919], ["Cu", "2d", 0.5, 0, 0.5], ["Cu", "4h", 0, 0.1639, 0.5], ["Zn", "8l", 0, 0.2872, 0.1309], ["Zn", "8l", 0, 0.358, 0.3448]], "relaxed_in": "r²SCAN", "starting_structure": "a calculated one from the Alexandria database"}, "ground_state": {"method": "r²SCAN", "program": "dft", "energy_above_hull_meV_per_atom": 44, "magnetic_order": "none"}, "notes_on_the_results": {"notes": ["The plasma frequency is 4.63 eV along a, 3.89 along c and 3.87 along b, with a root mean square of 4.15. On their own k-mesh, these sums have 0.59 states per eV and atom at the Fermi level.", "The resistivity times λ is 11.4 × 10⁻¹⁶ Ω m² along a, 14.0 along c and 14.4 along b, with a harmonic mean of 13.1."]}, "run_times": {"this_property": ["r²SCAN single point with band energies, 11 runs (14 atoms, 288 k-points): from 10 s (bands at 76 k-points) to 81 s (bands at 1,093 k-points) on 16 vCPUs, summing to 6.5 min.", "BoltzTraP2, band interpolation and Boltzmann transport, 4 runs (14 atoms, 9 bands): from 3 s (76 irreducible k-points) to 10 s (1,151 irreducible k-points) on 4 vCPUs (Intel Xeon), summing to 23 s.", "BoltzTraP2, band interpolation and Boltzmann transport (14 atoms, 9 bands, 3,278 irreducible k-points): 35 s on 32 vCPUs (Intel Xeon).", "Together these used 2.1 vCPU-hours."]}}